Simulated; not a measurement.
{"formula": "LaCuSn", "space_group": "P6_3/mmc", "property": "vacancy", "of": {"defect": "La vacancy", "charge": 0}, "method": {"name": "r²SCAN supercell, relaxed in a fixed cell", "program": "dft", "known_error": "In 25 pure metals the vacancy's energy was 0.3 eV from the measured one on average and up to 1.1 eV off; no alloy or metallic compound was checked, and of magnetic compounds only two oxides, whose O vacancies were 0.3 and 0.9 eV too high."}, "notes": ["It is in a supercell of 48 atoms that repeats every 11.5 Å.", "In the compound the chemical potential of La is at most its element's, and wherever it is lower, the vacancy costs less by as much.", "The values leave out spin–orbit coupling."], "caution": "Some of these results are doubtful; see the notes after them.", "structure": {"cell": {"a": 4.559, "c": 8.394}, "sites": [["La", "2a", 0, 0, 0], ["Cu", "2c", "1/3", "2/3", 0.25], ["Sn", "2d", "1/3", "2/3", 0.75]], "relaxed_in": "r²SCAN", "starting_structure": "a calculated one from the Materials Project"}, "values": {"formation_energy_with_its_atom_put_in_its_element_eV": 4.1, "the_same_with_no_atom_moved_eV": 4.17, "element_as": "double hcp La (space group P6_3/mmc)", "change_of_net_moment_muB": 0.0}, "ground_state": {"method": "r²SCAN", "program": "dft", "energy_above_hull_meV_per_atom": 0, "magnetic_order": "none"}, "notes_on_the_results": {"notes": ["Relaxing moves the nearest atoms: 6 Cu by 0.01 Å outwards; 6 Sn by under 0.01 Å on average.", "The defect shifts the Fermi level of so small a cell, so the energy can lie 0.5 eV above a lone defect's.", "A learned potential (PET-OMat) gave DFT its first guess. It finds the crystal itself ready to distort, which may be its own error, so it didn't look for other minima, and one may be lower.", "The remaining notes are on the crystal's structure and ground state.", "Learned potentials relaxed some other structures of this formula and put them higher, and DFT didn't calculate them, so one may still be lower."]}, "run_times": {"this_property": ["The learned potential PET-OMat, relaxations of a supercell with a vacancy (47 atoms, 1 defect position): 17 s on 16 vCPUs (Intel Xeon).", "r²SCAN relaxation in a fixed cell, 2 runs (16 k-points): 32 s (48 atoms, 4 steps) and 40 s (47 atoms, 5 steps) on 16 vCPUs (AMD EPYC).", "r²SCAN single point, 4 runs (47 atoms): from 25 s (16 k-points) to 96 s (5×5×5 k-mesh) on 16 vCPUs (AMD EPYC), summing to 4.2 min.", "r²SCAN single point, 2 runs (6 atoms): 8 s (128 k-points) and 26 s (1,000 k-points) on 4 vCPUs (AMD EPYC).", "Together these used 92 vCPU-minutes.", "Its runs, timed or not, include those on the perfect crystal, but not any shared ones behind its element's energy."]}}